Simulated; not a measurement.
{"formula": "Cd3(AsO4)2", "space_group": "P2_1/c", "property": "point defect", "of": {"defect": "interstitial H"}, "method": {"name": "HSE06 supercell at one k-point, with the atoms held where r²SCAN left them after a search in PBEsol, and corrected for its size", "program": "VASP 6.6.1, with our DFT code for the band gap and the permittivities, and pydefect 0.10.1 for the correction", "known_error": "Hydrogen's levels were 0.09 eV from measured ones on average in eight semiconductors, though in wide gaps it came out deep where a shallow state is also seen."}, "notes": ["Charges from +1 to −1 were calculated, in a supercell of 104 atoms whose images lie 10.6 Å apart. There, at one mean-value k-point, away from Γ, VASP relaxed eleven defect structures with PBEsol, and then, with r²SCAN, the best at each charge that the defect held. A relaxation stops, often at its first step in the second functional, once it is predicted to gain under 4 meV more in the first or 8 meV in the second, and that gain is counted. One that runs out of steps may have up to 50 meV left. The size correction (after Kumagai and Oba) uses a static permittivity of 10.3 to 11.6 by axis.", "Only its likeliest places were calculated, so a lower one may have been missed. Only the nearest neighbours are listed, so longer bonds may be left out.", "The remaining notes are on the crystal's structure and ground state.", "The gap of an oxide of Zn, Cd, In or tetravalent Sn in r²SCAN is often half the real one."], "caution": "Some of these results are doubtful; see the notes after them.", "structure": {"cell": {"a": 9.283, "b": 12.048, "c": 6.634, "beta": 98.36}, "sites": [["Cd", "4e", 0.0513, 0.1165, 0.1557], ["Cd", "4e", 0.2817, 0.0809, 0.666], ["Cd", "4e", 0.356, 0.692, 0.6305], ["As", "4e", 0.082, 0.6366, 0.8922], ["As", "4e", 0.3931, 0.0877, 0.187], ["O", "4e", 0.0764, 0.2043, 0.5972], ["O", "4e", 0.0787, 0.5669, 0.6697], ["O", "4e", 0.1204, 0.5624, 0.1089], ["O", "4e", 0.2115, 0.7345, 0.8759], ["O", "4e", 0.2644, 0.0761, 0.9812], ["O", "4e", 0.2921, 0.1341, 0.3617], ["O", "4e", 0.47, 0.5383, 0.7518], ["O", "4e", 0.477, 0.6813, 0.3457]], "relaxed_in": "r²SCAN", "starting_structure": "a measured one from the Crystallography Open Database"}, "values": {"host_band_gap_eV": 3.5, "stable_charges": [1, 0], "transition_levels": [{"charges": "+1/0", "above_valence_band_eV": 3.47, "below_conduction_band_eV": 0.04, "kind": "shallow donor"}]}, "ground_state": {"method": "r²SCAN", "program": "our DFT code", "energy_above_hull_meV_per_atom": 0, "magnetic_order": "none"}, "notes_on_the_results": {"notes": ["VASP then ran HSE06 on two of the defect's structures and on the perfect cell, with the atoms held. Those are the states that were stable in r²SCAN or might become so, and the hybrid hasn't tested any other charge. The valence-band top is the perfect cell's highest level, moved by r²SCAN's step from its k-point to the true top, and the gap of 3.5 eV is HSE06's by our DFT code.", "As the Fermi level rises through the gap, the defect's charge goes from +1 to 0. (+1/0) is shallow: no deeper state of its electron was found, and a hydrogen-like model with a calculated band mass of 0.32 free-electron masses binds it by roughly 0.037 eV. No negative state was found to be stable in the gap.", "Counting from the valence-band top, the study from r²SCAN's energies, in the same gap, has (+1/0) shallow, about 0.037 eV from the conduction-band bottom by a hydrogen-like model.", "At a charge of +1, it has 1 O at 1.00 Å.", "In HSE06 some of the charge is in a band at a charge of 0, so that state is left out.", "These further numbers aren't settled. A state at a charge of 0 isn't counted, since some of the charge is in a band. If it is counted, then by HSE06's own states, at +1 and 0, (+1/0) lies 0.21 eV inside the conduction band. The energy of so spread an electron depends on the cell. At its one k-point, the perfect crystal's lowest empty level lies 0.42 eV above the conduction-band bottom, and the electron gains up to 0.09 eV by exchange with itself.", "A shallow level's depth isn't the hybrid's own, since the model takes its mass and permittivity from the study in r²SCAN. HSE06 often makes so wide a gap too narrow, by a few tenths of an eV or, in the widest, by over 2 eV, so levels may lie further from one edge or both than is given, and one just inside the true gap may be missed."]}, "run_times": {"this_property": ["Our DFT code, r²SCAN single point (52 atoms, 12 k-points): 28 s on 4 vCPUs (AMD EPYC).", "Our DFT code, HSE06 single point with band energies (52 atoms, 12 k-points, bands at 1 k-point): 5.1 min on 32 vCPUs (AMD EPYC).", "Our DFT code, r²SCAN single point with band energies (52 atoms, 45 k-points, bands at 4 k-points): 31 s on 16 vCPUs (AMD EPYC).", "Our DFT code, r²SCAN DFPT Γ-point phonons, permittivity and Born charges with their ground state (52 atoms, 24 k-points, further k-points of its own for the field's response): 10 min on 16 vCPUs (AMD EPYC).", "pydefect, finite-size charge corrections, 12 runs: 2 to 3 s each on 4 vCPUs (AMD EPYC), summing to 33 s.", "Its runs, timed or not, include those on the perfect crystal, and the semilocal search for the defect's structures."]}}